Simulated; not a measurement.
{"formula": "As2SeS2", "space_group": "P2_1/c", "property": "point defect", "of": {"defect": "interstitial H"}, "method": {"name": "HSE06 supercell at one k-point, with the atoms held where r²SCAN+rVV10 left them after a search in PBEsol, and corrected for its size", "program": "VASP 6.6.1, with our DFT code for the band gap and the permittivities, and pydefect 0.10.1 for the correction", "known_error": "Hydrogen's levels were 0.09 eV from measured ones on average in eight semiconductors."}, "notes": ["Charges from +1 to −1 were calculated, in a supercell of 60 atoms whose images lie 9.5 Å apart. There, at one mean-value k-point, away from Γ, VASP relaxed 13 defect structures with PBEsol, and then, with r²SCAN+rVV10, the best at each charge that the defect held. A relaxation stops, often at its first step in the second functional, once it is predicted to gain under 4 meV more in the first or 8 meV in the second, and that gain is counted. One that runs out of steps may have up to 50 meV left. The size correction (after Kumagai and Oba) uses a static permittivity of 7.8 to 15.4 by axis.", "Only its likeliest places were calculated, so a lower one may have been missed. Only the nearest neighbours are listed, so longer bonds may be left out.", "The remaining notes are on the crystal's structure and ground state.", "The gap in r²SCAN+rVV10 is typically 20 to 30% too narrow, by our tests."], "caution": "The crystal's structure or ground state is in some doubt; see the notes after the results.", "structure": {"cell": {"a": 4.483, "b": 9.458, "c": 11.921, "beta": 107.48}, "sites": [["As", "4e", 0.053, 0.1288, 0.2785], ["As", "4e", 0.2881, 0.673, 0.9833], ["Se", "4e", 0.1802, 0.0825, 0.6633], ["S", "4e", 0.0602, 0.7044, 0.5987], ["S", "4e", 0.3688, 0.6313, 0.3831]], "relaxed_in": "r²SCAN+rVV10", "starting_structure": "a calculated one from the Alexandria database"}, "values": {"host_band_gap_eV": 1.79, "stable_charges": [1, -1], "transition_levels": [{"charges": "+1/-1", "above_valence_band_eV": 1.39, "below_conduction_band_eV": 0.4}]}, "ground_state": {"method": "r²SCAN+rVV10", "program": "our DFT code", "energy_above_hull_meV_per_atom": 20, "magnetic_order": "none"}, "notes_on_the_results": {"notes": ["VASP then ran HSE06 on three of the defect's structures and on the perfect cell, with the atoms held. Those are the states that were stable in r²SCAN or might become so, and the hybrid hasn't tested any other charge. The valence-band top is the perfect cell's highest level, moved by r²SCAN's step from its k-point to the true top, and the gap of 1.8 eV is HSE06's by our DFT code.", "As the Fermi level rises through the gap, the defect's charge goes from +1 to −1. (+1/−1) lies 1.39 eV above the valence-band top and 0.40 eV below the conduction-band bottom. It takes more than one electron at once (negative U), and there the charge 0 lies 0.34 eV higher by a hydrogen-like estimate.", "Counting from the valence-band top, the study from r²SCAN+rVV10's energies, in the same gap, has (+1/−1) at 1.34 eV.", "At a charge of +1, it has 1 S at 1.37 Å. At a charge of −1, it has 1 As at 1.55 Å.", "The remaining notes are on the crystal's structure and ground state.", "The crystal lies 20 meV per atom above another structure of this formula, one from our own calculations in space group P2_1/c too but with its atoms arranged differently."]}, "run_times": {"this_property": ["Our DFT code, r²SCAN single point, 2 runs (20 atoms): 12 s (20 k-points) and 32 s (84 k-points) on 4 vCPUs (Intel Xeon 6975P-C).", "Our DFT code, r²SCAN single point with band energies, 2 runs (20 atoms, 20 k-points): 24 s (bands at 19 k-points) and 32 s (bands at 63 k-points) on 4 vCPUs.", "Our DFT code, r²SCAN single point with band energies (20 atoms, 48 k-points, bands at 4 k-points): 7 s on 16 vCPUs (AMD EPYC).", "Our DFT code, HSE06 single point with band energies (20 atoms, 45 k-points, bands at 2 k-points): 4.6 min on 32 vCPUs (AMD EPYC).", "Our DFT code, r²SCAN DFPT Γ-point phonons, permittivity and Born charges with their ground state (20 atoms, 48 k-points, further k-points of its own for the field's response): 8 s on one H100 GPU.", "pydefect, finite-size charge corrections, 15 runs: 2 to 3 s each on 4 vCPUs, summing to 37 s.", "Its runs, timed or not, include those on the perfect crystal, and the semilocal search for the defect's structures."]}}